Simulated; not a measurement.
{"series": "Scattering at the faces of CoSi2 (fluorite), with one adsorbed N in the cell", "what_changes": "the face", "about": "These values are gathered from the members' own records, and the series may have further members that aren't given here. A pair of members is compared in the methods that have both. The methods disagree on it if two put it in opposite orders, each by more than any stated margin, and it's otherwise too close to tell if one is within that margin. Signs are counted likewise. A percentage is null where the mean size is within the margin. Agreement between methods doesn't show that they're right.", "quantities": [{"quantity": "the defect's cross-section, in Å²", "methods_and_checks": ["Plane-wave PAW DFT in the DFT code gave the probabilities with which the face reflects each Bloch state at the Fermi level of a half-infinite crystal into each other one. Boltzmann's equation then gave what that costs a current along the face, with the crystal's own band velocities and one mean free path for all states. Nothing is fitted. Structures were relaxed in r²SCAN (with rVV10 under a sheet), in cells about 1 nm wide, but for steps and ordered layers. A learned potential first relaxed any defects and roughness, and annealed or melted any cover that was laid at random, which may have ordered. All methods share those structures. Faces and their endings were chosen by their geometry, and not by their energies. drift_lost is 0 for a face that keeps every electron's velocity along it, and 1 for a diffuse one, and it passes 1 where electrons are turned back. One minus it is the specularity that gives a thick film the same resistivity under Fuchs' boundary condition on this crystal's own Fermi surface. That isn't the one that the free-electron formula would fit, nor the share that keeps its wavevector. The added resistivity times the thickness is for one such face on a film that is much thicker than the mean free path, and doesn't depend on that path. Both are means over the current's directions in the face, unless one is named. A point defect's cross-section is the rise in drift_lost over the flat bare face's, times the area for each defect. The atoms are frozen. Left out are roughness on scales beyond the cell, any conduction by surface states or by a covering layer itself, collisions while an electron lingers at the face, and a thin film's own quantised bands. This method missed its lab check. The main method differed from 14 measured rises in resistivity of thin single-crystal films, of 6 elemental metals, by a factor of 1.8 on average (all too low), with a guessed roughness or cover and the other face diffuse. In the one magnet it was over fourfold too low. It differed from 12 measured effects of covering or roughening a face by a factor of 2.0 on average, and on differences between one metal's covers did hardly better than predicting none. Nearly all of those measurements are from one laboratory. No compound has a firm check. Earlier calculations of scattering at faces missed too. For adsorbates in eight small cells, a cutoff of 570 eV, a thicker slab and a denser self-consistent mesh each moved drift_lost by at most 1.5%, four times the summed k-points by at most 3% (but one bare face's by 7%), and a deeper and finer relaxation by at most 6%. Cells 1.5 times as wide moved it by at most 3% for four rough faces and by +13% for an oxidised one, and raised four lone adsorbates' cross-sections by 0 to 23%. A smearing of 0.2 eV can itself change a face's reflections. Quantum wave packets, in tight-binding models fitted to DFT, were run on wide unrelaxed films 4 to 10 nm thick, with a lifetime of 15 fs. Their rise over the bulk's resistivity was the following multiple of this model's for the same finite film: 1.07 to 1.4 for rough Cu(111) and Cu(100), 1.4 to 1.6 for rough Rh(111), 1.6 to 2.4 for rough Mo(100), 0.8 to 0.9 for flat Cu(111), 1.2 to 1.3 for flat Rh(111), and 1.6 to 1.9 for flat Mo(100). On flat Cu(100) they gave a rise of 2 to 4%, where this model gives under 0.5%."], "members": [{"member": "CoSi2(111), ending in Si that lies 0.77 Å above the next layer, of Co", "note": "It has one in each 147 Å².", "r²SCAN": 62.0, "PBEsol": 59.9, "LAK": 63.3}, {"member": "CoSi2(100), ending in Si", "note": "It has one in each 113 Å². In this cell the flat bare face is reconstructed, with its outermost atoms 0.23 Å rms off the crystal's period. It may differ in another cell or when warm. Even the face's atoms over 4.8 Å from the defect moved by 0.23 Å rms, so its cross-section may include a change of the whole cell's reconstruction, and not be a lone defect's."}, {"member": "CoSi2(110)", "note": "It has one in each 120 Å². In this cell the flat bare face is reconstructed, with its outermost atoms 0.06 Å rms off the crystal's period. It may differ in another cell or when warm.", "r²SCAN": 48.0, "PBEsol": 46.6, "LAK": 49.8}]}, {"quantity": "the rise in resistivity times thickness for one defect on each nm², in µΩ cm nm", "methods_and_checks": ["Plane-wave PAW DFT in the DFT code gave the probabilities with which the face reflects each Bloch state at the Fermi level of a half-infinite crystal into each other one. Boltzmann's equation then gave what that costs a current along the face, with the crystal's own band velocities and one mean free path for all states. Nothing is fitted. Structures were relaxed in r²SCAN (with rVV10 under a sheet), in cells about 1 nm wide, but for steps and ordered layers. A learned potential first relaxed any defects and roughness, and annealed or melted any cover that was laid at random, which may have ordered. All methods share those structures. Faces and their endings were chosen by their geometry, and not by their energies. drift_lost is 0 for a face that keeps every electron's velocity along it, and 1 for a diffuse one, and it passes 1 where electrons are turned back. One minus it is the specularity that gives a thick film the same resistivity under Fuchs' boundary condition on this crystal's own Fermi surface. That isn't the one that the free-electron formula would fit, nor the share that keeps its wavevector. The added resistivity times the thickness is for one such face on a film that is much thicker than the mean free path, and doesn't depend on that path. Both are means over the current's directions in the face, unless one is named. A point defect's cross-section is the rise in drift_lost over the flat bare face's, times the area for each defect. The atoms are frozen. Left out are roughness on scales beyond the cell, any conduction by surface states or by a covering layer itself, collisions while an electron lingers at the face, and a thin film's own quantised bands. This method missed its lab check. The main method differed from 14 measured rises in resistivity of thin single-crystal films, of 6 elemental metals, by a factor of 1.8 on average (all too low), with a guessed roughness or cover and the other face diffuse. In the one magnet it was over fourfold too low. It differed from 12 measured effects of covering or roughening a face by a factor of 2.0 on average, and on differences between one metal's covers did hardly better than predicting none. Nearly all of those measurements are from one laboratory. No compound has a firm check. Earlier calculations of scattering at faces missed too. For adsorbates in eight small cells, a cutoff of 570 eV, a thicker slab and a denser self-consistent mesh each moved drift_lost by at most 1.5%, four times the summed k-points by at most 3% (but one bare face's by 7%), and a deeper and finer relaxation by at most 6%. Cells 1.5 times as wide moved it by at most 3% for four rough faces and by +13% for an oxidised one, and raised four lone adsorbates' cross-sections by 0 to 23%. A smearing of 0.2 eV can itself change a face's reflections. Quantum wave packets, in tight-binding models fitted to DFT, were run on wide unrelaxed films 4 to 10 nm thick, with a lifetime of 15 fs. Their rise over the bulk's resistivity was the following multiple of this model's for the same finite film: 1.07 to 1.4 for rough Cu(111) and Cu(100), 1.4 to 1.6 for rough Rh(111), 1.6 to 2.4 for rough Mo(100), 0.8 to 0.9 for flat Cu(111), 1.2 to 1.3 for flat Rh(111), and 1.6 to 1.9 for flat Mo(100). On flat Cu(100) they gave a rise of 2 to 4%, where this model gives under 0.5%."], "members": [{"member": "CoSi2(111), ending in Si that lies 0.77 Å above the next layer, of Co", "note": "It has one in each 147 Å².", "r²SCAN": 11.71, "PBEsol": 11.13, "LAK": 12.06}, {"member": "CoSi2(100), ending in Si", "note": "It has one in each 113 Å². In this cell the flat bare face is reconstructed, with its outermost atoms 0.23 Å rms off the crystal's period. It may differ in another cell or when warm. Even the face's atoms over 4.8 Å from the defect moved by 0.23 Å rms, so its cross-section may include a change of the whole cell's reconstruction, and not be a lone defect's."}, {"member": "CoSi2(110)", "note": "It has one in each 120 Å². In this cell the flat bare face is reconstructed, with its outermost atoms 0.06 Å rms off the crystal's period. It may differ in another cell or when warm.", "r²SCAN": 8.32, "PBEsol": 7.91, "LAK": 8.76}]}]}